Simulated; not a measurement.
{"formula": "SrNi5Sn2", "space_group": "Immm", "property": "relaxed structure and formation energy", "method": {"name": "r²SCAN", "program": "dft", "known_error": "On alloys and other crystals with few anions or none in our tests, it missed measured formation enthalpies by 0.05 eV per atom and volumes by 1.5% on average. Its competing phases and elements may have used any of our builds. Put on one zero, their energies agreed within 0.13 meV per atom in nine of ten, but about one magnetic run in fifty ended in another state."}, "notes": ["A learned potential took the relaxation's first steps, and DFT finished it. No distortion of lower symmetry was looked for, except any that an order of spins or orbitals brings, so the crystal may be unstable against one.", "The values with spin–orbit coupling rest on a further run, with no atom moved. All the others leave it out.", "The hull is built from a list of measured and predicted phases of these elements, in the same method. Most of those were relaxed by a learned potential and then loosely by DFT, which in a few left the potential's cell as it was.", "In our tests the cohesive energies of 22 transition metals missed by 0.4 eV per atom on average, and a compound carries its elements' errors in proportion.", "The states at the Fermi level are averaged over about 0.1 eV.", "A label such as Ni1 counts that element's sites, in the structure's order.", "The formation energy is relative to fcc Sr (ferromagnetic in r²SCAN, unlike the real metal; the moments lower that metal by about 8 meV per Sr atom), ferromagnetic fcc Ni and grey Sn.", "Our list of phases has no other structure of this formula, so none was compared.", "r²SCAN puts grey tin, the reference for Sn, about 0.1 eV per atom too far below white tin, the metal (against the real difference in Mehl et al., arXiv:2010.07168). So a metal's formation energy can be about 0.1 eV too high for each Sn atom, as our fit to measured intermetallics also finds, with a wide scatter. That changes its energy above the hull only where elemental Sn is a competing phase."], "structure": {"cell": {"a": 3.928, "b": 6.614, "c": 10.306}, "sites": [["Sr", "2a", 0, 0, 0], ["Ni", "2d", 0.5, 0, 0.5], ["Ni", "8l", 0, 0.1787, 0.3814], ["Sn", "4j", 0.5, 0, 0.2577]], "relaxed_in": "r²SCAN", "before_relaxation": {"source": "a calculated one from the Alexandria database", "space_group": "Immm", "cell": {"a": 3.923, "b": 6.726, "c": 10.428}, "sites": [["Sr", "2a", 0, 0, 0], ["Ni", "2d", 0.5, 0, 0.5], ["Ni", "8l", 0, 0.1798, 0.3807], ["Sn", "4j", 0.5, 0, 0.2564]]}}, "values": {"formation_energy_eV_per_atom": -0.073, "energy_above_hull_meV_per_atom": 193, "cohesive_energy_eV_per_atom": 4.02, "band_gap_eV": 0.0, "states_at_fermi_level_per_eV_per_atom": 0.87, "unenhanced_sommerfeld_coefficient_mJ_per_K2_per_mol_of_atoms": 2.06, "density_g_per_cm3": 7.67, "volume_Å3_per_atom": 16.74, "magnetic_order": "none", "formation_energy_with_spin_orbit_eV_per_atom": -0.073, "band_gap_with_spin_orbit_eV": 0.0, "states_at_fermi_level_with_spin_orbit_per_eV_per_atom": 0.88, "dimensions_of_bonding": 3, "is_polar": false, "nearest_neighbours_Å": {"Ni–Ni": 2.36, "Ni–Sn": 2.5, "Sr–Ni": 3.14}, "neighbours": {"Sr": "10 Ni (8 at 3.14 and 2 at 3.31 Å) and 4 Sn at 3.30 Å", "Ni1": "2 Sn at 2.50 Å, 8 Ni at 2.60 Å and 2 Sr at 3.31 Å", "Ni2": "4 Ni (1 at 2.36, 1 at 2.44 and 2 at 2.60 Å), 3 Sn (1 at 2.56 and 2 at 2.62 Å) and 2 Sr at 3.14 Å", "Sn": "7 Ni (1 at 2.50, 2 at 2.56 and 4 at 2.62 Å) and 2 Sr at 3.30 Å"}, "shortest_distances_of_other_pairs_Å": {"Sn–Sn": 3.85, "Sr–Sr": 3.93}, "lowest_mixture_of_other_formulas": [{"formula": "Ni", "share_of_atoms": 0.438}, {"formula": "Ni3Sn2", "space_group": "Pnma", "share_of_atoms": 0.312, "formation_energy_eV_per_atom": -0.215, "structure_is_from": "the Materials Project"}, {"formula": "SrSn", "space_group": "Cmcm", "share_of_atoms": 0.25, "formation_energy_eV_per_atom": -0.795, "structure_is_from": "the Materials Project"}], "energy_above_that_mixture_meV_per_atom": 193}, "notes_on_the_results": {"notes": ["No lower state came from starting with parallel or opposed spins."]}, "run_times": {"relaxation_and_ground_state": ["The learned potential PET-OMat, first guess at the structure, which DFT may not use (8 atoms): 9 s on 4 vCPUs (AMD EPYC).", "r²SCAN single point, 9 runs (8 atoms): from 6 s (288 k-points, light settings) to 16 s (288 k-points, spin-polarised, light settings) on 4 vCPUs (AMD EPYC), summing to 93 s.", "r²SCAN single point, 2 runs (spin-polarised, light settings): 11 s (16 atoms, 144 k-points) and 34 s (8 atoms, 288 k-points) on 16 vCPUs (Intel Xeon).", "r²SCAN relaxation, 2 runs (8 atoms): 5 s (300 k-points, 5 steps) and 6 s (675 k-points, 4 steps) on 16 vCPUs (AMD EPYC).", "r²SCAN single point with band energies (8 atoms, 320 k-points, bands at 268 k-points): 14 s on 16 vCPUs (Intel Xeon).", "r²SCAN single point with density of states (8 atoms, 135 k-points, 1,080-point k-mesh for the density of states): 10 s on 4 vCPUs (AMD EPYC).", "r²SCAN+SOC single point with density of states (8 atoms, 135 k-points, 1,080-point k-mesh for the density of states): 13 s on 16 vCPUs (AMD EPYC).", "Together these used 30 vCPU-minutes."]}}